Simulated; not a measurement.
{"formula": "Ru2HfSi", "space_group": "P4/mmm", "property": "band gap", "method": {"name": "HSE06, without phonons or spin–orbit coupling, but for the values that name the coupling", "program": "dft", "known_error": "In our tests HSE06 closed several narrow gaps, of up to 0.3 eV, and an optical one of 0.75 eV. A zero can also be false where the real crystal has a lower symmetry."}, "values": {"band_gap_eV": 0.0, "band_gap_with_spin_orbit_eV": 0.0}, "structure": {"cell": {"a": 4.279, "c": 3.173}, "sites": [["Ru", "2e", 0, 0.5, 0.5], ["Hf", "1a", 0, 0, 0], ["Si", "1c", 0.5, 0.5, 0]], "relaxed_in": "r²SCAN", "starting_structure": "a calculated one from the Open Quantum Materials Database"}, "ground_state": {"method": "r²SCAN", "program": "dft", "energy_above_hull_meV_per_atom": 70, "band_gap_eV": 0.0, "band_gap_with_spin_orbit_eV": 0.0, "magnetic_order": "none"}, "notes_on_the_results": {"notes": ["The valence and conduction bands overlap, by at least 0.59 eV.", "When HSE06 is made self-consistent with spin–orbit coupling, any gap is still under 0.05 eV.", "The remaining notes are on the crystal's structure and ground state.", "The crystal lies 70 meV per atom above another structure of this formula, one from the Materials Project in space group Fm-3m."]}, "run_times": {"this_property": ["HSE06 single point with band energies (4 atoms, 250 k-points, bands at 9 k-points): 8 s on 16 vCPUs (Intel Xeon).", "HSE06+SOC single point with band energies (4 atoms, 250 k-points, bands at 2 k-points): 32 s on 16 vCPUs (AMD EPYC).", "Together these used 11 vCPU-minutes."]}}